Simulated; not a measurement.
{"formula": "Ca2YRhO6", "space_group": "P2_1/c", "property": "Bader charges", "method": {"name": "r²SCAN, with Bader's analysis of the density", "program": "our DFT code", "known_error": "In our tests on over 100 crystals, our DFT code's and VASP's mean charges of an element differed by 0.01 e in the median, and by about 0.3 e at most, in perchlorates, where our DFT code's match a calculation with all the electrons."}, "notes": ["A Bader charge is not an oxidation state: in a salt it's usually smaller, and in an alloy it also counts how the atoms share the space.", "Our own script averages the atoms' charges, and gives any maximum of the density on a bond between two like atoms of a non-metal or metalloid to those atoms.", "Electrons between the atoms, as in an electride, count as an atom's unless the density has a maximum there.", "The remaining notes are on the crystal's structure and ground state.", "Without a U, r²SCAN can turn an insulating oxide or halide with moments into a metal.", "r²SCAN can give a metal moments that are too large, or that the real one lacks, and can choose the wrong order."], "caution": "The crystal's structure or ground state is in some doubt; see the notes after the results.", "values": {"mean_charges_e": {"Ca": 1.6, "Y": 2.18, "Rh": 1.85, "O": -1.21}, "mean_basin_volumes_Å3": {"Ca": 11.8, "Y": 11.9, "Rh": 10.1, "O": 13.5}}, "structure": {"cell": {"a": 5.536, "b": 5.76, "c": 9.624, "beta": 124.31}, "sites": [["Ca", "4e", 0.2676, 0.0584, 0.7495], ["Y", "2a", 0, 0, 0], ["Rh", "2d", 0.5, 0, 0.5], ["O", "4e", 0.1588, 0.0421, 0.2684], ["O", "4e", 0.27, 0.687, 0.0546], ["O", "4e", 0.3821, 0.2175, 0.062]], "relaxed_in": "r²SCAN", "starting_structure": "a calculated one from the Alexandria database"}, "ground_state": {"method": "r²SCAN", "program": "our DFT code", "energy_above_hull_meV_per_atom": 52, "magnetic_order": "ferromagnetic"}, "notes_on_the_results": {"notes": ["The remaining notes are on the crystal's structure and ground state.", "The ground state leaves out spin–orbit coupling, which is strong on Rh, and can change or remove the moments, and with them the order and any gap."]}, "run_times": {"this_property": ["Our DFT code, r²SCAN single point with Bader charges (20 atoms, 400 k-points, spin-polarised): 79 s on 16 vCPUs (AMD EPYC)."]}}